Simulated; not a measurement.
{"material": "Nb(110) on NiGe(210) (MnP structure)", "family": "metal films on ceramics with which they would react", "design": {"metal": "Nb(110)", "substrate": "NiGe(210)"}, "interface": "Nb(110) on NiGe(210) (MnP structure)", "metal_structure": "bcc", "model": "A clean film on a clean face, at 0 K. It is strained to a common cell with at least six of its atoms to a layer, and never to a smaller one or a multiple of that, even where the two lattices match, so it usually meets the face at many different sites. The work of adhesion is the work to part them, or twice the metal's surface energy if that is less. The contact angle follows from it by the Young–Dupré equation.", "method": "r²SCAN+rVV10 with PAW at 450 eV, in the DFT code. The learned potential PET-MAD searched for the face's reconstruction and the film's placing, and DFT relaxed the lowest that it found, with the ceramic's lower half held and the film's outer layers rigid. There is no dipole correction. Each material's crystal and surface energy, and an insulator's band edges, were calculated once beforehand, and aren't among this design's timed runs.", "check_against_measurements": {"summary": "This method failed its check. On 45 pairs that would react, changes in the work of adhesion were 1.3 J/m² from those of liquid drops, mostly read at second hand, where 0.45 was allowed and predicting none gives 0.94. Under half of the large changes had the right sign. The drops' works were divided by 0.78, for temperature. A real drop lies on the products of its reaction, while this film lies on the unreacted crystal. The angle was not scored, and the height and any barrier are unchecked.", "properties": {}}, "work_of_adhesion_J_per_m2": 3.43, "work_to_part_J_per_m2": 3.43, "work_to_part_before_sides_relax_J_per_m2": 4.08, "work_to_part_by_PET_MAD_J_per_m2": 2.86, "given_back_as_sides_relax_J_per_m2": {"film": 0.2, "ceramic": 0.44}, "contact_angle_degrees": 67, "metal_surface_energy_J_per_m2": 2.48, "ceramic_surface_energy_mean_of_both_faces_J_per_m2": 1.72, "first_layer_above_highest_ceramic_atom_angstrom": 1.89, "first_layer_to_nearest_ceramic_atom": {"Nb–Ge": {"least_angstrom": 2.57, "mean_angstrom": 2.74, "film_atoms": 13, "film_atoms_near_the_least": 10, "near_means_within_angstrom": 0.35}, "Nb–Ni": {"least_angstrom": 2.42, "mean_angstrom": 2.83, "film_atoms": 13, "film_atoms_near_the_least": 4, "near_means_within_angstrom": 0.35}}, "in_the_top_angstrom_of_a_cell_of_the_bare_face": "2 Ge and 2 Ni", "area_angstrom2": 100.3, "film_principal_strains": [0.0545, -0.0471], "angle_as_laid_between_film_shortest_in_plane_bond_and_face_shortest_repeat_degrees": 42.0, "k_mesh": [3, 3, 1], "crystals": ["NiGe is indexed in Pnma, with a = 5.301 Å, b = 3.433 Å, c = 5.782 Å, as DFT relaxed it. It started from the Crystallography Open Database's entry 9008935, which PET-MAD relaxed first."], "structure_relaxed_by_PET_MAD": {"cell_angstrom": [[-8.674, 5.782, 0.0], [-8.674, -5.782, 0.0], [0.0, 0.0, 27.567]], "elements": ["Ge", "Ge", "Ge", "Ge", "Ni", "Ni", "Ni", "Ni", "Ni", "Ni", "Ni", "Ni", "Ge", "Ge", "Ge", "Ge", "Ge", "Ge", "Ge", "Ge", "Ni", "Ni", "Ni", "Ni", "Ni", "Ni", "Ni", "Ni", "Ge", "Ge", "Ge", "Ge", "Ge", "Ge", "Ge", "Ge", "Ni", "Ni", "Ni", "Ni", "Ni", "Ni", "Ni", "Ni", "Ge", "Ge", "Ge", "Ge", "Ge", "Ge", "Ge", "Ge", "Ni", "Ni", "Ni", "Ni", "Ni", "Ni", "Ni", "Ni", "Ge", "Ge", "Ge", "Ge", "Nb", "Nb", "Nb", "Nb", "Nb", "Nb", "Nb", "Nb", "Nb", "Nb", "Nb", "Nb", "Nb", "Nb", "Nb", "Nb", "Nb", "Nb", "Nb", "Nb", "Nb", "Nb", "Nb", "Nb", "Nb", "Nb", "Nb", "Nb", "Nb", "Nb", "Nb", "Nb", "Nb", "Nb", "Nb", "Nb", "Nb", "Nb", "Nb", "Nb", "Nb", "Nb", "Nb", "Nb", "Nb", "Nb", "Nb", "Nb", "Nb", "Nb", "Nb", "Nb"], "positions_angstrom": [[-11.41, -3.651, 5.501], [-11.41, 2.131, 5.501], [-7.071, 0.762, 5.5], [-15.746, 0.762, 5.5], [-4.778, 1.052, 5.89], [-13.452, 1.052, 5.89], [-9.115, -3.944, 5.889], [-9.115, 1.838, 5.889], [-14.74, -0.947, 6.836], [-6.066, -0.947, 6.836], [-10.403, -1.944, 6.836], [-10.403, 3.838, 6.836], [-8.047, 3.65, 6.747], [-8.047, -2.131, 6.747], [-12.384, -0.76, 6.747], [-3.71, -0.76, 6.747], [-5.585, 2.498, 7.448], [-5.585, -3.284, 7.448], [-1.247, 0.392, 7.448], [-9.921, 0.392, 7.448], [-7.528, 1.122, 7.849], [-7.528, -4.659, 7.849], [-3.192, 1.768, 7.849], [-11.866, 1.768, 7.849], [-8.815, -1.108, 8.862], [-8.815, 4.674, 8.862], [-13.152, -1.783, 8.862], [-4.478, -1.783, 8.862], [-10.806, -2.394, 9.092], [-10.806, 3.388, 9.092], [-15.143, -0.497, 9.092], [-6.468, -0.497, 9.092], [-8.281, 2.376, 9.694], [-8.254, -3.435, 9.762], [-3.886, 0.517, 9.669], [-12.618, 0.532, 9.605], [-10.201, -4.696, 9.788], [-10.229, 1.103, 9.739], [-5.876, 1.782, 9.768], [-14.586, 1.81, 9.751], [-11.519, -1.056, 10.764], [-2.86, -1.112, 10.832], [-7.136, 3.997, 10.84], [-7.213, -1.73, 10.882], [-13.414, -2.501, 11.156], [-4.897, -2.435, 11.237], [-9.252, -0.491, 11.16], [-9.198, 5.322, 11.257], [-11.085, -3.91, 12.804], [-11.234, 1.799, 12.959], [-6.802, 0.847, 11.787], [-15.409, 0.744, 12.72], [-4.414, 1.098, 12.015], [-13.238, 1.072, 11.844], [-8.948, 1.632, 12.099], [-8.823, -4.069, 12.178], [-14.33, -1.309, 12.915], [-5.801, -0.845, 12.869], [-10.067, -1.717, 12.974], [-10.065, 3.795, 12.808], [-7.741, 3.474, 13.015], [-7.684, -2.26, 13.133], [-12.12, -0.69, 12.941], [-3.441, -0.954, 13.071], [-15.532, -1.158, 15.223], [-18.292, -0.26, 14.798], [-20.977, 0.667, 15.067], [-23.636, 1.565, 14.682], [-13.43, 0.902, 14.82], [-16.09, 1.804, 15.124], [-18.647, 2.727, 15.104], [-12.716, -2.24, 15.005], [-17.687, -3.427, 14.993], [-20.248, -2.544, 15.204], [-14.203, 4.021, 15.129], [-16.754, 5.167, 15.097], [-10.735, 0.054, 15.115], [-15.182, -2.818, 17.343], [-17.862, -1.864, 17.348], [-20.542, -0.968, 17.404], [-23.192, -0.074, 17.338], [-13.165, -0.577, 17.329], [-15.831, 0.328, 17.453], [-18.515, 1.187, 17.357], [-21.165, 2.132, 17.394], [-8.494, 0.811, 17.391], [-11.172, 1.642, 17.414], [-13.836, 2.54, 17.388], [-16.488, 3.457, 17.402], [-19.156, 4.327, 17.411], [-15.509, -1.223, 19.737], [-18.178, -0.334, 19.737], [-20.847, 0.556, 19.737], [-23.516, 1.445, 19.737], [-13.507, 1.001, 19.737], [-16.176, 1.89, 19.737], [-18.845, 2.78, 19.737], [-12.84, -2.113, 19.737], [-17.51, -3.447, 19.737], [-20.18, -2.558, 19.737], [-14.174, 4.114, 19.737], [-16.843, 5.004, 19.737], [-10.838, 0.111, 19.737], [-15.175, -2.78, 22.068], [-17.844, -1.89, 22.068], [-20.513, -1.001, 22.068], [-23.182, -0.111, 22.068], [-13.173, -0.556, 22.068], [-15.842, 0.334, 22.068], [-18.511, 1.223, 22.068], [-21.18, 2.113, 22.068], [-8.502, 0.778, 22.068], [-11.171, 1.668, 22.068], [-13.84, 2.557, 22.068], [-16.51, 3.447, 22.068], [-19.179, 4.336, 22.068]]}, "structure_relaxed_by_DFT": {"cell_angstrom": [[-8.674, 5.782, 0.0], [-8.674, -5.782, 0.0], [0.0, 0.0, 27.567]], "elements": ["Ge", "Ge", "Ge", "Ge", "Ni", "Ni", "Ni", "Ni", "Ni", "Ni", "Ni", "Ni", "Ge", "Ge", "Ge", "Ge", "Ge", "Ge", "Ge", "Ge", "Ni", "Ni", "Ni", "Ni", "Ni", "Ni", "Ni", "Ni", "Ge", "Ge", "Ge", "Ge", "Ge", "Ge", "Ge", "Ge", "Ni", "Ni", "Ni", "Ni", "Ni", "Ni", "Ni", "Ni", "Ge", "Ge", "Ge", "Ge", "Ge", "Ge", "Ge", "Ge", "Ni", "Ni", "Ni", "Ni", "Ni", "Ni", "Ni", "Ni", "Ge", "Ge", "Ge", "Ge", "Nb", "Nb", "Nb", "Nb", "Nb", "Nb", "Nb", "Nb", "Nb", "Nb", "Nb", "Nb", "Nb", "Nb", "Nb", "Nb", "Nb", "Nb", "Nb", "Nb", "Nb", "Nb", "Nb", "Nb", "Nb", "Nb", "Nb", "Nb", "Nb", "Nb", "Nb", "Nb", "Nb", "Nb", "Nb", "Nb", "Nb", "Nb", "Nb", "Nb", "Nb", "Nb", "Nb", "Nb", "Nb", "Nb", "Nb", "Nb", "Nb", "Nb", "Nb", "Nb"], "positions_angstrom": [[-11.41, -3.651, 5.501], [-11.41, 2.131, 5.501], [-7.071, 0.762, 5.5], [-15.746, 0.762, 5.5], [-4.778, 1.052, 5.89], [-13.452, 1.052, 5.89], [-9.115, -3.944, 5.889], [-9.115, 1.838, 5.889], [-14.74, -0.947, 6.836], [-6.066, -0.947, 6.836], [-10.403, -1.944, 6.836], [-10.403, 3.838, 6.836], [-8.047, 3.65, 6.747], [-8.047, -2.131, 6.747], [-12.384, -0.76, 6.747], [-3.71, -0.76, 6.747], [-5.585, 2.498, 7.448], [-5.585, -3.284, 7.448], [-1.247, 0.392, 7.448], [-9.921, 0.392, 7.448], [-7.528, 1.122, 7.849], [-7.528, -4.659, 7.849], [-3.192, 1.768, 7.849], [-11.866, 1.768, 7.849], [-8.815, -1.108, 8.862], [-8.815, 4.674, 8.862], [-13.152, -1.783, 8.862], [-4.478, -1.783, 8.862], [-10.806, -2.394, 9.092], [-10.806, 3.388, 9.092], [-15.143, -0.497, 9.092], [-6.468, -0.497, 9.092], [-8.314, 2.381, 9.653], [-8.283, -3.409, 9.715], [-3.909, 0.508, 9.64], [-12.648, 0.514, 9.573], [-10.219, -4.708, 9.8], [-10.264, 1.095, 9.759], [-5.886, 1.79, 9.768], [-14.606, 1.816, 9.778], [-11.528, -1.061, 10.742], [-2.831, -1.092, 10.799], [-7.132, 3.976, 10.797], [-7.195, -1.739, 10.865], [-13.393, -2.532, 11.168], [-4.878, -2.418, 11.238], [-9.251, -0.5, 11.177], [-9.165, 5.32, 11.257], [-11.111, -3.93, 12.675], [-11.213, 1.786, 12.88], [-6.848, 0.8, 11.729], [-15.415, 0.776, 12.661], [-4.461, 1.058, 12.016], [-13.227, 1.077, 11.814], [-8.956, 1.661, 12.027], [-8.836, -4.076, 12.131], [-14.361, -1.273, 12.864], [-5.842, -0.815, 12.903], [-10.115, -1.77, 12.918], [-10.07, 3.801, 12.798], [-7.737, 3.446, 12.95], [-7.724, -2.279, 13.075], [-12.142, -0.696, 12.901], [-3.493, -1.017, 13.0], [-15.55, -1.193, 15.14], [-18.273, -0.278, 14.742], [-20.975, 0.635, 14.968], [-23.654, 1.51, 14.679], [-13.426, 0.887, 14.76], [-16.14, 1.789, 15.083], [-18.721, 2.684, 15.005], [-12.783, -2.281, 14.923], [-17.686, -3.439, 14.928], [-20.236, -2.554, 15.134], [-14.212, 3.961, 15.081], [-16.771, 5.124, 15.039], [-10.73, 0.044, 15.04], [-15.197, -2.801, 17.28], [-17.872, -1.855, 17.255], [-20.535, -0.967, 17.315], [-23.171, -0.093, 17.262], [-13.159, -0.587, 17.236], [-15.825, 0.334, 17.366], [-18.517, 1.201, 17.264], [-21.189, 2.11, 17.296], [-8.502, 0.811, 17.292], [-11.157, 1.646, 17.319], [-13.839, 2.534, 17.304], [-16.512, 3.457, 17.323], [-19.162, 4.318, 17.315], [-15.504, -1.213, 19.599], [-18.173, -0.324, 19.599], [-20.842, 0.566, 19.599], [-23.512, 1.455, 19.599], [-13.503, 1.011, 19.599], [-16.172, 1.9, 19.599], [-18.841, 2.79, 19.599], [-12.835, -2.103, 19.599], [-17.506, -3.437, 19.599], [-20.175, -2.548, 19.599], [-14.17, 4.124, 19.599], [-16.839, 5.014, 19.599], [-10.834, 0.121, 19.599], [-15.171, -2.77, 21.93], [-17.84, -1.88, 21.93], [-20.509, -0.991, 21.93], [-23.178, -0.101, 21.93], [-13.169, -0.546, 21.93], [-15.838, 0.344, 21.93], [-18.507, 1.233, 21.93], [-21.176, 2.123, 21.93], [-8.498, 0.788, 21.93], [-11.167, 1.678, 21.93], [-13.836, 2.567, 21.93], [-16.505, 3.457, 21.93], [-19.174, 4.346, 21.93]]}, "notes_on_the_results": {"warnings": ["By PET-MAD's energies of known phases, these two would react, by 0.32 eV an atom. This is their contact before any new phase has grown."]}, "run_times": ["search of a film's placings with PET-MAD (116 atoms): 152 s on 16 vCPUs (AMD EPYC).", "r²SCAN+rVV10 relaxation of a slab, 5 runs (52 to 116 atoms): 62 to 648 s each on 16 vCPUs (AMD EPYC)."]}